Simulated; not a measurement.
{"formula": "Sr2YMoO6", "space_group": "P2_1/c", "property": "band gap and magnetic moments under pressure", "method": {"name": "r²SCAN+U (U = 2.7 eV on Mo), from cells of slightly less and more volume with the shape and atoms relaxed, at 0 K", "program": "dft", "known_error": "In our tests of r²SCAN on nine mostly stiff crystals without moments, the gap's dE/d ln V was on average 1.0 eV from the measured one and its dE/dP 7 meV per GPa, though a soft crystal's error per GPa can be many times that, and those tests say nothing of a magnet's slopes."}, "notes": ["The remaining notes are on the crystal's structure and ground state.", "The gap in r²SCAN+U may be too narrow, but a U on Mo or W can also open a gap in a crystal that is really a metal.", "r²SCAN+U can choose the wrong magnetic order, or give one to a crystal that really has none.", "A U can give moments to a compound with one d electron that really has none, as it does the metal SrVO₃, and VO₂, whose ions really pair."], "caution": "Some of these results are doubtful; see the notes after them.", "structure": {"cell": {"a": 5.769, "b": 5.834, "c": 10.036, "beta": 124.49}, "sites": [["Sr", "4e", 0.2569, 0.0378, 0.7522], ["Y", "2a", 0, 0, 0], ["Mo", "2d", 0.5, 0, 0.5], ["O", "4e", 0.1888, 0.021, 0.2637], ["O", "4e", 0.2647, 0.6875, 0.035], ["O", "4e", 0.3481, 0.219, 0.0414]], "relaxed_in": "r²SCAN+U (U = 2.7 eV on Mo)", "starting_structure": "a calculated one from the Alexandria database"}, "values": {"gap_slope_with_pressure_meV_per_GPa": null, "gap_slope_with_log_volume_eV": null, "least_direct_gap_slope_with_log_volume_eV": null, "log_moment_slope_with_log_volume": 0.58, "hydrostatic_bulk_modulus_GPa": 145}, "ground_state": {"method": "r²SCAN+U", "program": "dft", "energy_above_hull_meV_per_atom": 0, "band_gap_eV": 0.9, "magnetic_order": "ferromagnetic"}, "notes_on_the_results": {"notes": ["With 2% less and more volume (steps of 0.02 in ln V), and the shape and atoms relaxed, in the same magnetic order, the pressure changes by +3.01 and −2.77 GPa, which is a bulk modulus of 145 GPa. Each 1% of volume changes a by 0.30%, b by 0.35% and c by 0.35%, and the angles too.", "The r²SCAN+U gap changes by +12 meV when squeezed and by +1 meV when stretched. Those make no single slope. The squeezed side alone gives a dE/d ln V of −0.60 eV and the stretched side 0.07, and neither counts as a result.", "The least direct gap changes by 0 meV when squeezed and by +18 meV when stretched. Those make no single slope. The squeezed side alone gives a dE/d ln V of 0.02 eV and the stretched side 0.92, and neither counts as a result.", "The integral of the spin density's size, which is 0.12 μB per atom, changes by −1.30% when squeezed and by +1.02% when stretched, so d ln m/d ln V is 0.58. The net moment doesn't change."]}, "run_times": {"this_property": ["r²SCAN+U relaxation in a fixed cell, 7 runs (20 atoms, 150 k-points, spin-polarised): from 48 s (4 steps) to 83 s (6 steps) on 16 vCPUs (AMD EPYC), summing to 7.3 min.", "r²SCAN+U single point with band energies, 3 runs (20 atoms, 150 k-points, bands at 61 k-points, spin-polarised): 30 to 35 s each on 16 vCPUs (AMD EPYC), summing to 97 s.", "Together these used 2.4 vCPU-hours."]}}